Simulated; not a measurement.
{"formula": "Rb3Ca2MgCl9", "space_group": "P-3m1", "property": "band gap", "method": {"name": "HSE06, without phonons or spin–orbit coupling, but for the values that name the coupling", "program": "dft"}, "values": {"band_gap_eV": 6.51, "gap_type": "indirect", "valence_top_at": "A", "conduction_bottom_at": "Γ", "least_direct_gap_eV": 6.64, "least_direct_gap_at": "Γ", "band_gap_with_spin_orbit_eV": 6.48}, "structure": {"cell": {"a": 7.355, "c": 9.021}, "sites": [["Rb", "1a", 0, 0, 0], ["Rb", "2d", "1/3", "2/3", 0.3328], ["Ca", "2d", "1/3", "2/3", 0.8228], ["Mg", "1b", 0, 0, 0.5], ["Cl", "3e", 0.5, 0, 0], ["Cl", "6i", 0.1595, 0.8405, 0.6579]], "relaxed_in": "r²SCAN+rVV10", "starting_structure": "a calculated one from the Alexandria database"}, "ground_state": {"method": "r²SCAN+rVV10", "program": "dft", "energy_above_hull_meV_per_atom": 12, "band_gap_eV": 5.82, "magnetic_order": "none"}, "notes_on_the_results": {"notes": ["The gap with spin–orbit coupling is HSE06's, less the 0.03 eV that the coupling takes from the gap in r²SCAN on this structure."], "on_the_method": {"known_error": "In our tests on 19 halides to which it gave over 6 eV, HSE06 was 2 eV narrower than the measured gap on average."}}, "run_times": {"this_property": ["HSE06 single point with band energies (15 atoms, 18 k-points, bands at 2 k-points): 22 s on 16 vCPUs (Intel Xeon).", "r²SCAN single point, 2 runs (15 atoms): 7 s (18 k-points) and 21 s (100 k-points) on 4 vCPUs (Intel Xeon).", "r²SCAN single point with band energies, 2 runs (15 atoms, 18 k-points): 6 s (bands at 6 k-points) and 18 s (bands at 24 k-points) on 4 vCPUs.", "r²SCAN+SOC single point with band energies (15 atoms, 18 k-points, with a search for the band edges over many further k-points): 11 s on 16 vCPUs (Intel Xeon).", "Together these used 12 vCPU-minutes.", "Of these, the runs added for a study of the band edges with spin–orbit coupling (methods run: r²SCAN, r²SCAN+SOC) used 6.4 vCPU-minutes.", "A calculation may also rest on runs that weren't added for it."]}}